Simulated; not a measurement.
{"formula": "Sc2NbRu5B2", "space_group": "P4/mbm", "property": "Bader charges", "method": {"name": "r²SCAN, with Bader's analysis of the density", "program": "our DFT code", "known_error": "In our tests on over 100 crystals, our DFT code's and VASP's mean charges of an element differed by 0.01 e in the median, and by about 0.3 e at most, in perchlorates, where our DFT code's match a calculation with all the electrons."}, "notes": ["Sites are numbered by element in the order of the structure's list, and are given only where an element's atoms differ by 0.05 e or more.", "A Bader charge is not an oxidation state: in a salt it's usually smaller, and in an alloy it also counts how the atoms share the space.", "Our own script averages the atoms' charges, and gives any maximum of the density on a bond between two like atoms of a non-metal or metalloid to those atoms.", "Electrons between the atoms, as in an electride, count as an atom's unless the density has a maximum there."], "values": {"mean_charges_e": {"Sc": 1.6, "Nb": 1.12, "Ru": -0.74, "B": -0.32}, "charges_of_unlike_sites_e": {"Ru1": -0.5, "Ru2": -0.8}, "mean_basin_volumes_Å3": {"Sc": 9.9, "Nb": 12.9, "Ru": 17.4, "B": 8.0}}, "structure": {"cell": {"a": 9.425, "c": 3.054}, "sites": [["Sc", "4g", 0.1738, 0.6738, 0], ["Nb", "2a", 0, 0, 0], ["Ru", "2c", 0, 0.5, 0.5], ["Ru", "8j", 0.0728, 0.2167, 0.5], ["B", "4g", 0.3787, 0.8787, 0]], "relaxed_in": "r²SCAN", "starting_structure": "a calculated one from the Alexandria database"}, "ground_state": {"method": "r²SCAN", "program": "our DFT code", "energy_above_hull_meV_per_atom": 10, "magnetic_order": "none"}, "run_times": {"this_property": ["Our DFT code, r²SCAN single point with Bader charges (20 atoms, 324 k-points): 22 s on 16 vCPUs (AMD EPYC)."]}}